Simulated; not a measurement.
{"formula": "SrZrO3", "space_group": "I4/mcm", "property": "point defect", "of": {"defect": "Fe on Zr's site"}, "method": {"name": "r²SCAN supercell at one k-point, searched from several starting structures in PBEsol, relaxed in VASP, given its energies by single points in our DFT code, corrected for its size, and set against HSE06's band edges", "program": "VASP 6.6.1 for the supercells' structures, with our DFT code for their energies, our DFT code for the band edges and the permittivity, and pydefect 0.10.1 for the correction", "known_error": "Twenty-nine levels of Ti to Cu, nearly all in tetrahedral semiconductors, were 0.2 eV from measured ones on average, but both in gaps of over 3.5 eV were 0.8 too high; formation energies were 0.5 eV off for Schottky and Frenkel pairs, nearly all in halides, and a like calculation of neutral oxygen vacancies was 0.8 eV off. All those tests but the oxygen vacancies' had VASP's energies for the supercells, and not our DFT code's. The cells weren't relaxed again in our DFT code, which would usually change the energies only slightly. A capture's relaxation and emission peak are more sensitive to that."}, "notes": ["Charges from +4 to −4 were calculated, in a supercell of 60 atoms whose images lie 10.0 Å apart. There, at one mean-value k-point, away from Γ, VASP relaxed 44 defect structures with PBEsol, and then, with r²SCAN, the best at each charge that the defect held. A relaxation stops, often at its first step in the second functional, once it is predicted to gain under 4 meV more in the first or 8 meV in the second, and that gain is counted. One that runs out of steps may have up to 50 meV left. The size correction (after Kumagai and Oba) uses a static permittivity of 30 to 52 by axis.", "Where Fe has a partly filled d or f shell, its levels are less sure, since r²SCAN misplaces such a shell.", "The remaining notes are on the crystal's structure and ground state.", "A real form can lie above another if it is made at high pressure or temperature. DFT can also misrank two forms, as r²SCAN puts rutile above anatase, and hcp Co above bcc.", "The gap in r²SCAN is typically 20 to 30% too narrow, by our tests."], "caution": "Some of these results are doubtful; see the notes after them.", "structure": {"cell": {"a": 5.771, "c": 8.358}, "sites": [["Sr", "4b", 0, 0.5, 0.25], ["Zr", "4c", 0, 0, 0], ["O", "4a", 0, 0, 0.25], ["O", "8h", 0.192, 0.692, 0]], "relaxed_in": "r²SCAN", "starting_structure": "a calculated one from the Materials Project"}, "values": {"host_band_gap_eV": 5.22, "stable_charges": [2, 1, 0, -1, -2], "further_charges_may_be_stable": true, "transition_levels": [{"charges": "+2/+1", "above_valence_band_eV": 0.88, "below_conduction_band_eV": 4.34}, {"charges": "+1/0", "above_valence_band_eV": 1.88, "below_conduction_band_eV": 3.35}, {"charges": "0/-1", "above_valence_band_eV": 2.04, "below_conduction_band_eV": 3.18}, {"charges": "-1/-2", "above_valence_band_eV": 4.07, "below_conduction_band_eV": 1.16}], "formation_energy_with_fermi_level_at_valence_band_top_eV": {"+2": -1.93, "+1": -1.05, "0": 0.83, "-1": 2.87, "-2": 6.93, "-3": 12.33}, "formation_energy_with_fermi_level_in_mid_gap_eV": 0.26, "growth_for_these_energies": {"favours_the_defect": "most", "chemical_potentials_from_elements_at_0_K_eV": {"Fe": -2.62, "Zr": -9.1}, "in_equilibrium_with": ["O₂ gas at 1000 K and 1 bar", "solid Sr₄Fe₄O₁₁ from the Materials Project"]}, "unpaired_electrons": {"+2": 4, "+1": 3, "0": 4, "-1": 5, "-2": 4}, "capture_of_a_carrier": {"charge_before": 0, "captures": "electron", "zero_phonon_line_eV": 3.18, "relaxation_energy_eV": 1.31, "mean_phonon_energy_meV": 75, "huang_rhys_factor": 17.4, "classical_barrier_to_nonradiative_capture_eV": 0.68, "emission_peak_if_radiative_eV": 1.88, "emission_width_at_300_K_eV": 0.78}}, "ground_state": {"method": "r²SCAN", "program": "our DFT code", "energy_above_hull_meV_per_atom": 10, "magnetic_order": "none"}, "notes_on_the_results": {"notes": ["The perfect crystal gains by a distortion that a defect or a carrier set off in another calculation, so it is probably unstable at 0 K, and these numbers are for the undistorted form.", "Aligned by the mean electrostatic potential, HSE06's valence-band top lies 0.71 eV below r²SCAN's, and its conduction-band bottom 0.29 eV above r²SCAN's, whose gap is 4.22 eV with the supercell's settings. Unless it is said below, a deep level stays put while those edges move, so its depth changes by that edge's shift.", "The formation energies and levels are from single points in our DFT code with r²SCAN, at the same k-point, on the structures that VASP relaxed: the perfect cell's and the defect's at charges of +4, +3, +2, +1, 0, −1, −2 and −3. The elements' energies are our DFT code's too, as the chemical potentials are. The structures, the spins, the orbitals that decide which states count and the relaxation that follows a capture are VASP's. So are r²SCAN's own gap and band edges above. Any other structure's energy is VASP's, plus the two codes' difference at the nearest of those charges.", "It isn't clear whether one of its orbitals shifts with a band edge from r²SCAN to HSE06, which leaves its level (+3/+2) unsettled.", "At a charge of −2, with four unpaired electrons and 92% of the atoms' spin on one Fe, it has 6 O at 2.09 to 2.14 Å, where Zr had 6 O at 2.09 Å. At a charge of −1, with five unpaired electrons and 85% of the atoms' spin on one Fe, it has 6 O at 2.05 Å, where Zr had 6 O at 2.09 Å. At a charge of 0, with four unpaired electrons and 87% of the atoms' spin on one Fe, it has 6 O at 1.89 to 2.12 Å, where Zr had 6 O at 2.09 Å. At a charge of +1, with three unpaired electrons and 88% of the atoms' spin on one Fe, it has 6 O at 1.87 to 1.96 Å, where Zr had 6 O at 2.09 Å. At a charge of +2, with four unpaired electrons and 66% of the atoms' spin on one Fe, it has 6 O at 1.85 to 1.95 Å, where Zr had 6 O at 2.09 Å.", "At a charge of +4 it or the atoms near it can rearrange, but the best such structure that was found misses being stable by 0.41 eV where it comes nearest: it has 6 O at 1.70 to 2.07 Å, where Zr had 6 O at 2.09 Å, and lies 0.4 Å off the site, and one O atom has moved 1.2 Å off its site.", "At a charge of 0 the defect can capture an electron from the conduction-band bottom, which frees 3.18 eV. The atoms then move, by 2.4 amu^½ Å in mass-weighted distance, and give 1.31 eV to phonons, so the emission peaks at 1.88 eV. Of that relaxation, 0.44 eV is the correction for the cell's size, mostly for the ions' polarisation beyond it. The motion and its forces are only those within the cell. By the forces that set off that motion, the phonons' mean energy is 75 meV, and so the Huang–Rhys factor is 17. That makes the band 0.74 eV wide at half its height in the cold, and 0.78 eV at 300 K. The two states' parabolas cross 0.68 eV up, which is the classical barrier to capture without light. Any error in HSE06's gap passes into these energies. Stiff modes rule the phonons' mean energy, so the Huang–Rhys factor is a lower bound. This isn't the light of a transition within Fe's own d or f shells, which wasn't calculated. In our tests in GaN, this method's emission peaks were 0.15 to 0.9 eV too low.", "The energy at a charge of +3 turns on whether one of its orbitals shifts with a band edge from r²SCAN to HSE06, so neither that nor its levels are settled. Whether a charge more positive than +2 is stable isn't known, since that turns on an energy that this method can't give.", "These numbers aren't settled, and are only for information. With the Fermi level at the valence-band top, the formation energy came out at −2.21 eV at a charge of +4 and −2.62 eV at +3. Counted from the valence-band top, the runs put the level (+3/+2) at 0.69 eV.", "O₂ is taken as no richer than at 1000 K and 1 bar, and all else is at 0 K. With the Fermi level less than 1.05 eV above the valence-band top, or less than 2.35 eV below the conduction-band bottom, its energy is below zero, so it would form until it had pushed the Fermi level back.", "At a charge of −3, where it isn't stable, the last carriers may be the band's own, which only so small a cell holds near the defect. The charge 0 is stable by only 0.08 eV, which is within this method's error, so it may not be stable at all. Only the nearest neighbours are listed, so longer bonds may be left out. HSE06 often makes so wide a gap too narrow, by a few tenths of an eV or, in the widest, by over 2 eV, so levels may lie further from one edge or both than is given, and one just inside the true gap may be missed. The edges' error also passes into the formation energies of charged states, and of those with a shallow or localised carrier.", "The remaining notes are on the crystal's structure and ground state.", "The crystal lies 10 meV per atom above another structure of this formula, a measured one (COD 1528398) in space group Pnma."]}, "run_times": {"this_property": ["Our DFT code, r²SCAN single point, 10 runs: from 4 s (10 atoms, 75 k-points) to 1.7 min (60 atoms, 1 k-point, spin-polarised, charged cell) on 4 vCPUs, summing to 10 min.", "Our DFT code, HSE06 single point with band energies (10 atoms, 75 k-points, bands at 3 k-points): 31 s on 16 vCPUs (AMD EPYC).", "Our DFT code, r²SCAN single point with band energies (10 atoms, 5×5×5 k-mesh, bands at 4 k-points): 5 s on 4 vCPUs (AMD EPYC).", "Our DFT code, r²SCAN DFPT Γ-point phonons, permittivity and Born charges with their ground state (10 atoms, 75 k-points, further k-points of its own for the field's response): 15 s on 16 vCPUs (AMD EPYC).", "pydefect, finite-size charge corrections, 50 runs: 2 to 3 s each on 4 vCPUs (AMD EPYC), summing to 1.7 min.", "Its runs, timed or not, include those on the perfect crystal, and any on an element, but not those behind its hull of competing phases."]}}